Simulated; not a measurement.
{"fragment": "CH3NC(CH3)NCH2", "formula": "C4H8N2", "face": "Ru(0001)", "about": "Part of a network of reactions for the thermal atomic layer deposition of Ru on itself. The slab was cut from the crystal at rev-vdW-DF2's lattice (a = 2.711, c = 4.276 Å), and is 6.4 Å thick, with its lowest 50% of atoms held. In rev-vdW-DF2's tests of this slab with Cl, CO and an adatom, a finer k-mesh than the energies' moved an energy of adsorption by up to 0.01 eV (0.5%), a wider cell (where the site was the same) by 0.01 eV (0.6%), and more held layers by 0.07 eV (3.3%), where the percentages are of those energies' mean size.", "method": "Plane-wave PAW DFT. rev-vdW-DF2 made the structures and vibrations, from starts that learned potentials proposed, and r²SCAN+rVV10, optB88-vdW and RPBE are single points on those structures. optB88-vdW is close kin to rev-vdW-DF2, so their agreement shows little, and RPBE has no dispersion, so it binds large fragments too weakly. A star marks what is adsorbed. Each fragment is alone in its cell on a clean face, where a film that grows is crowded and rough. Energies are electronic, with no zero-point energy unless they say so. The slab is Ru64, with its lowest 32 atoms held, in a cell of 1.02 nm² by 25 Å, with a dipole correction. Its k-mesh is 2×2 shifted for structures and 3×3 shifted for energies, which are extrapolated from a Gaussian smearing of 0.2 eV. Each energy had a search for lower electronic states. rev-vdW-DF2's also tested for a magnet, and the other methods have spin only where it found one. Free molecules and solids were relaxed in rev-vdW-DF2 too, in cells and meshes of their own, and each method has one cutoff for them and the slab. Atoms count as bonded within 1.22 times the sum of their covalent radii plus 0.1 Å, and hollows of different stacking aren't told apart. Wavenumbers are with the slab held still, so by the reduced mass the stretch of a bond to one of its atoms is too low, by up to about half where that atom is much the lighter.", "search": "The learned potential PET-MAD relaxed 64 starts, which were made by docking it at random sites. It then tried 32 changes to the lowest. Another learned potential relaxed 96 more starts. DFT relaxed 4 of the proposed structures.", "known_errors": ["Against 9 binding energies of H, O and small molecules on Ru, Rh and Ir, derived from measurements, the mean absolute error was 0.33 eV (29% of the mean size) in rev-vdW-DF2, 0.49 (43%) in r²SCAN+rVV10, 0.33 (29%) in optB88-vdW and 0.29 (25%) in RPBE. In rev-vdW-DF2, all of them were too strong. RPBE's error is mostly that of NH₃ and two alkanes, which it binds too weakly or not at all. In rev-vdW-DF2, 7 differences between them of over 0.2 eV (0.61 on average) were 25% off, and 100% had the right sign. So rev-vdW-DF2 missed our pass mark (0.2 eV and 25%, with differences under 50% off and 85% right in sign). Trends between faces are barely tested. No measured case had a halogen, a precursor or a large ligand, or was on Mo or a compound.", "A random 75 early fragments were searched again, about three times as hard and from another seed. In rev-vdW-DF2 that found a state over 0.1 eV lower (3% of a mean formation energy) in 6 of them, by at most 0.8 eV. The larger ones among them had had about 50 to 65 starts on PET-MAD, where later ones have 112."], "adsorption_energy_eV": {"reaction": "CH3NC(CH3)NCH2(g) → CH3NC(CH3)NCH2*", "rev-vdW-DF2": -3.41, "r²SCAN+rVV10": -3.75, "optB88-vdW": -3.33, "RPBE": -1.74, "range": "2.01 eV, 66% of their mean size (0.42 eV without RPBE)", "signs": "agree"}, "formation_energy_eV": {"reaction": "4 CH4(g) + 2 NH3(g) → CH3NC(CH3)NCH2* + 7 H2(g)", "rev-vdW-DF2": 2.73, "r²SCAN+rVV10": 3.17, "optB88-vdW": 2.69, "RPBE": 5.04, "range": "2.35 eV, 69% of their mean size (0.48 eV without RPBE)", "signs": "agree"}, "desorption": {"about": "Whole, by detailed balance with an ideal gas, assuming that every collision sticks with no barrier, on 15 sites a nm². It may react sooner. The adsorbate's atoms vibrate harmonically on a rigid slab, with imaginary modes and those under 50 cm⁻¹ raised to that, which understates the entropy of what is loosely bound.", "°C": [200, 300, 400], "rev-vdW-DF2_zero_point_change_on_adsorbing_eV": 0.05, "free_energy_of_adsorption_at_10_Pa_eV": {"rev-vdW-DF2": [-1.94, -1.64, -1.35], "r²SCAN+rVV10": [-2.28, -1.98, -1.69], "optB88-vdW": [-1.87, -1.57, -1.27], "RPBE": [-0.27, 0.02, 0.32]}, "log10_rate_constant_per_s": {"rev-vdW-DF2": [-16.7, -10.5, -6.2], "r²SCAN+rVV10": [-20.4, -13.5, -8.8], "optB88-vdW": [-15.9, -9.9, -5.7], "RPBE": [1.0, 4.1, 6.3], "range": [21.4, 17.6, 15.1], "range_without_RPBE": [4.5, 3.6, 3.1]}}, "in_rev-vdW-DF2": {"bonded": "C to 1 Ru; N to 2 Ru; N to 1 Ru", "bonds_to_the_slab_Å": {"C1–Ru(s)": [2.15], "N4–Ru(s)": [2.15, 2.15], "N10–Ru(s)": [2.11]}, "own_bonds_Å": {"C1–N4": 1.46, "N4–C5": 1.39, "C5–C6": 1.5, "C5–N10": 1.31, "N10–C11": 1.45}, "bader_charge_e": -0.54, "bader_charges_e": {"C1": 0.14, "N4": -1.07, "C5": 0.99, "C6": 0.02, "N10": -1.12, "C11": 0.33}, "work_function_eV": {"clean": 5.3, "with_it": 3.98}, "d_band_centre_of_the_bonded_atoms_when_clean_eV": -1.46, "largest_move_of_a_slab_atom_Å": 0.06, "wavenumbers_cm-1": "43 55 107 115 141 163 231 241 296 322 364 488 529 533 630 635 807 927 1000 1002 1048 1081 1114 1116 1143 1272 1347 1379 1400 1410 1416 1437 1444 1534 2891 2900 2942 2956 2957 3009 3012 3063", "poses_and_their_eV_above_it_on_the_structures_mesh": [["C to 1 Ru; N to 2 Ru; N to 1 Ru", 0.0], ["C to 1 Ru; N to 2 Ru; N to 1 Ru", 0.02], ["C to 1 Ru (×2); N to 2 Ru (×2)", 0.2], ["C to 2 Ru; H to 1 Ru; N to 2 Ru; N to 1 Ru", 0.27]], "structure_Å": "C1 0.00 0.00 2.03; H2 0.19 -0.94 2.58; H3 -0.73 0.63 2.57; N4 1.23 0.72 1.70; C5 2.12 1.23 2.63; C6 1.83 1.07 4.09; H7 0.86 0.61 4.24; H8 2.60 0.44 4.57; H9 1.84 2.05 4.60; N10 3.18 1.83 2.15; C11 4.19 2.41 3.03; H12 5.18 1.99 2.77; H13 4.00 2.22 4.09; H14 4.24 3.50 2.86; Ru(s) -0.72 -0.41 0.05; Ru(s) 0.67 1.93 0.02; Ru(s) 2.01 -0.37 0.01; Ru(s) 3.39 1.97 0.05"}, "run_times": ["a search for a fragment's poses with the learned potential PET-MAD (78 atoms): 239 s on 16 vCPUs (AMD EPYC).", "relaxations with a learned potential, and not DFT (78 atoms): 15 s on one shared H100.", "rev-vdW-DF2 relaxation of a slab, 5 runs (64 to 78 atoms): 29 to 388 s each on 16 vCPUs (AMD EPYC).", "rev-vdW-DF2 single point on a slab, with a search for lower electronic states, 3 runs (64 to 78 atoms): 18 to 319 s each on 16 vCPUs (AMD EPYC).", "r²SCAN+rVV10 single point on a slab, with a search for lower electronic states, 2 runs (64 to 78 atoms): 115 to 134 s each on 16 vCPUs (AMD EPYC).", "optB88-vdW single point on a slab, with a search for lower electronic states, 2 runs (64 to 78 atoms): 35 to 63 s each on 16 vCPUs (AMD EPYC).", "RPBE single point on a slab, with a search for lower electronic states, 2 runs (64 to 78 atoms): 31 to 41 s each on 16 vCPUs (AMD EPYC).", "rev-vdW-DF2 force constants of an adsorbate by finite differences in the DFT code, 3 runs (78 atoms): 296 to 509 s each on 16 vCPUs (AMD EPYC)."]}